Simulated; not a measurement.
{"formula": "Sc6NiGe2", "space_group": "P-62m", "property": "magnetic ground state among collinear orders", "method": {"name": "r²SCAN", "program": "dft", "known_error": "On metals with no moment on V to Ni or in an f shell in our tests, it told rightly whether a magnet has a net moment or is an antiferromagnet in 4 of 7, gave moments to 7 of 18 that have no magnetic order, and made weak magnets' moments several times too large. Its competing phases and elements may have used any of our builds. Put on one zero, their energies agreed within 0.13 meV per atom in nine of ten, but about one magnetic run in fifty ended in another state."}, "notes": ["The moments are spins alone, and a site's is that within a sphere whose radius is about 0.4 of its atom's shortest bond.", "A label such as Sc1 counts that element's sites, in the structure's order.", "The polarisation is averaged over about 0.1 eV.", "Moments that are too large can reverse the polarisation's sign, as they do in iron.", "In our tests r²SCAN made most magnetic metals' net moments too large, a few by over half. A weak moment can be several times too large, and even a large one may not be real."], "caution": "Some of these results are doubtful; see the notes after them.", "values": {"magnetic_order": "ferromagnetic", "kind_of_order_is_decided_in_this_method": true, "net_moment_μB_per_formula_unit": 3.18, "magnetisation_T": 0.2, "site_moments_μB": {"Sc1": 0.34, "Sc2": 0.21, "Ni": 0.18, "Ge": -0.05}, "spin_polarisation_at_fermi_level_percent": 72, "list_of_orders": [{"order": "parallel spins", "energy_meV_per_magnetic_atom": 0}, {"order": "no moments", "energy_meV_per_magnetic_atom": 59}]}, "structure": {"cell": {"a": 7.433, "c": 3.782}, "sites": [["Sc", "3f", 0.4059, 0, 0], ["Sc", "3g", 0.7512, 0, 0.5], ["Ni", "1a", 0, 0, 0], ["Ge", "2d", "1/3", "2/3", 0.5]], "relaxed_in": "r²SCAN", "starting_structure": "a calculated one from the Open Quantum Materials Database"}, "ground_state": {"method": "r²SCAN", "program": "dft", "energy_above_hull_meV_per_atom": 43}, "notes_on_the_results": {"notes": ["By their coarse meshes of k-points, the list's energies can be several meV off.", "This is the lowest state found from seven collinear starts. The list's distances and energies, per Sc or Ni atom, are from rougher runs with fewer k-points, on the structure relaxed from parallel spins. With the two compared states relaxed and with the full k-points, the best other state lies 52 meV per Sc or Ni atom higher."]}}